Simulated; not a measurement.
{"formula": "C2H9N4O4P", "space_group": "Cc", "property": "relaxed structure and formation energy", "method": {"name": "r²SCAN+rVV10", "program": "dft", "known_error": "On molecular and organic crystals with hydrogen in our tests, none with a Hubbard U, it put 14 formation energies 0.1 eV per atom below their measured enthalpies, and made volumes 5% too small, on average. Its competing phases and elements may have used any of our builds. Put on one zero, their energies agreed within 0.13 meV per atom in nine of ten, but about one magnetic run in fifty ended in another state."}, "notes": ["The hull is built from a list of measured and predicted phases of these elements, in the same method. Most of those were relaxed by a learned potential and then loosely by DFT, which in a few left the potential's cell as it was.", "The formation energy leaves out zero-point energy, which matters with so much hydrogen, and in our tests those of compounds rich in N–H bonds lay 0.06 to 0.19 eV per atom below their measured enthalpies.", "The cohesive energy is relative to free atoms, and not to free molecules.", "An organic compound can lie far above the hull and still keep, since its bonds change only over high barriers.", "The groups are judged by their atoms' distances, and leave out bonds to metals.", "A label such as C1 counts that element's sites, in the structure's order.", "The formation energy is relative to graphite, H₂ molecules, black P (measured enthalpies usually start from red P or else from white P, which lies higher), O₂ molecules and N₂ molecules.", "Our list of phases has no other structure of this formula, so none was compared.", "In a crystal of molecules, the gap in r²SCAN+rVV10 was typically 35 to 45% narrower than by G₀W₀ in our tests."], "values": {"formation_energy_eV_per_atom": -0.797, "energy_above_hull_meV_per_atom": 85, "cohesive_energy_eV_per_atom": 4.33, "band_gap_eV": 5.43, "gap_is_direct": true, "least_direct_gap_eV": 5.43, "density_g_per_cm3": 1.75, "volume_Å3_per_atom": 8.75, "magnetic_order": "none", "covalent_groups_of_non_metals_per_formula_unit": {"C2H7N4O": 1, "H2PO3": 1}, "dimensions_of_bonding": 0, "is_polar": true, "nearest_neighbours_Å": {"H–N": 1.01, "H–O": 1.02, "C–O": 1.24, "C–N": 1.32, "H–P": 1.4, "P–O": 1.5}, "neighbours": {"C1": "3 N (2 at 1.32 and 1 at 1.36 Å)", "C2": "1 O at 1.24 Å and 2 N at 1.33 and 1.39 Å", "H1": "1 N at 1.04 Å, facing 1 O at 1.75 Å (N–H···O 170°)", "H2, H3, H4, H5 and H8": "1 N at 1.01 to 1.02 Å, facing 1 O at 1.88 to 1.97 Å (N–H···O 123 to 174°)", "H6": "1 N at 1.02 Å, facing 1 O at 2.02 Å (N–H···O 165°)", "H7": "1 P at 1.40 Å", "H9": "1 O at 1.02 Å, facing 1 O at 1.53 Å (O–H···O 172°)", "P": "1 H at 1.40 Å and 3 O (1 at 1.50, 1 at 1.52 and 1 at 1.59 Å)", "O1 and O3": "1 P at 1.50 to 1.52 Å", "O2": "1 C at 1.24 Å", "O4": "1 H at 1.02 Å and 1 P at 1.59 Å", "N1, N2 and N3": "2 H at 1.01 to 1.02 Å (116 to 123° apart) and 1 C at 1.32 to 1.33 Å", "N4": "1 H at 1.04 Å and 2 C at 1.36 and 1.39 Å (C–N–C 125°)"}, "lowest_mixture_of_other_formulas": [{"formula": "(NH4)2HPO4", "space_group": "P2_1/c", "share_of_atoms": 0.8, "formation_energy_eV_per_atom": -1.097, "structure_is_from": "the Materials Project"}, {"formula": "N2", "space_group": "P4_2/mnm", "share_of_atoms": 0.1, "formation_energy_eV_per_atom": -0.047, "structure_is_from": "the Materials Project"}, {"formula": "C", "share_of_atoms": 0.1}], "energy_above_that_mixture_meV_per_atom": 85}, "measured": ["The calculation began from the structure of COD 7212328 (Fridrichová et al., CrystEngComm, 2010, doi:10.1039/b924973g).", "Measured: volume 9.31 Å³/atom (293 K, diffraction)."], "structure": {"cell": {"a": 6.632, "b": 6.621, "c": 16.067, "beta": 97.04}, "sites": [["C", "4a", 0, 0.0232, 0], ["C", "4a", 0.2398, 0.4412, 0.0889], ["H", "4a", 0.0565, 0.091, 0.6177], ["H", "4a", 0.067, 0.3374, 0.173], ["H", "4a", 0.2513, 0.0583, 0.9398], ["H", "4a", 0.2195, 0.4139, 0.4452], ["H", "4a", 0.3019, 0.0167, 0.5426], ["H", "4a", 0.3299, 0.2898, 0.2001], ["H", "4a", 0.3777, 0.4008, 0.7834], ["H", "4a", 0.4219, 0.3572, 0.3851], ["H", "4a", 0.454, 0.0412, 0.3193], ["P", "4a", 0.2643, 0.2226, 0.7717], ["O", "4a", 0.0531, 0.2616, 0.7953], ["O", "4a", 0.0974, 0.4934, 0.5394], ["O", "4a", 0.2776, 0.1422, 0.6851], ["O", "4a", 0.3781, 0.0772, 0.841], ["N", "4a", 0.1969, 0.0256, 0.9947], ["N", "4a", 0.2135, 0.349, 0.1607], ["N", "4a", 0.3679, 0.4196, 0.4358], ["N", "4a", 0.4405, 0.4579, 0.0732]], "relaxed_in": "r²SCAN+rVV10", "before_relaxation": {"source": "a measured one from the Crystallography Open Database", "space_group": "Cc", "cell": {"a": 6.699, "b": 6.842, "c": 16.354, "beta": 96.51}, "sites": [["C", "4a", 0, 0.0165, 0], ["C", "4a", 0.2364, 0.4481, 0.0872], ["H", "4a", 0.0425, 0.076, 0.6122], ["H", "4a", 0.0805, 0.365, 0.1642], ["H", "4a", 0.2535, 0.045, 0.9432], ["H", "4a", 0.2625, 0.444, 0.4427], ["H", "4a", 0.2725, 0.01, 0.5333], ["H", "4a", 0.2935, 0.338, 0.1922], ["H", "4a", 0.3745, 0.335, 0.7827], ["H", "4a", 0.4215, 0.384, 0.3872], ["H", "4a", 0.4385, 0.047, 0.3202], ["P", "4a", 0.2541, 0.1916, 0.7709], ["O", "4a", 0.0487, 0.2357, 0.7949], ["O", "4a", 0.0994, 0.4942, 0.5369], ["O", "4a", 0.2671, 0.1227, 0.6853], ["O", "4a", 0.3562, 0.0425, 0.8358], ["N", "4a", 0.1954, 0.0173, 0.9962], ["N", "4a", 0.2088, 0.3695, 0.1593], ["N", "4a", 0.3747, 0.4342, 0.4357], ["N", "4a", 0.437, 0.4613, 0.0724]]}}, "notes_on_the_results": {"notes": ["DFT reaches this structure both by itself and after a learned potential has taken the relaxation's first steps. No distortion of lower symmetry was looked for, except any that an order of spins or orbitals brings, so the crystal may be unstable against one.", "Its volume ends 6% smaller than in the measured structure from which it began. The calculation leaves out thermal and zero-point expansion.", "Through its 3 N, C1 shares a corner with 1 C (C–N–C 125°). Through its 1 O and 2 N, C2 shares a corner with 1 C (C–N–C 125°). Through its 3 O, P shares no corner.", "The strongest bonds, judged by their lengths, form separate C₂H₇ON₄ and H₂PO₃ groups, and the shortest contact between those is H–O at 1.53 Å. That joins two of one kind of part, and not parts of different kinds. Between atoms other than H it is O–O at 2.54 Å.", "The relaxed crystal is itself among the listed phases, and the Materials Project or the COD lists a sample in its space group.", "No moments survive from a start with parallel spins.", "The band gap is direct, at the zone-boundary point k = (0.5, 0.5, 0). The conduction bands are as low at a point near k = (0.68, 0, −0.22), to within 0.01 eV. Here k is in the reciprocal axes of the conventional cell."]}, "run_times": {"relaxation_and_ground_state": ["The learned potential PET-MAD, first guess at the structure, which DFT may not use (40 atoms): 31 s on 4 vCPUs (AMD EPYC).", "r²SCAN+rVV10 single point, 2 runs (40 atoms, spin-polarised): 11 s (32 k-points) and 13 s (24 k-points) on 16 vCPUs (AMD EPYC).", "r²SCAN+rVV10 relaxation, 4 runs (40 atoms): from 15 s (18 k-points, 6 steps) to 21 s (24 k-points, 11 steps) on 16 vCPUs (AMD EPYC), summing to 74 s.", "r²SCAN+rVV10 single point with band energies, 2 runs (40 atoms, 32 k-points): 18 s (bands at 42 k-points) and 25 s (bands at 79 k-points) on 16 vCPUs (AMD EPYC).", "Together these used 40 vCPU-minutes."]}}